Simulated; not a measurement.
{"formula": "NaNdSiS4", "space_group": "P2_1/m", "property": "effective masses", "method": {"name": "r²SCAN without spin–orbit coupling or phonons, as the bare bands' conductivity masses, averaged over each edge's carriers at 300 K", "program": "Our DFT code and BoltzTraP2 26.3.1", "known_error": "We have no test with 4f electrons in the core, and in our tests against HSE06 with spin–orbit coupling, r²SCAN's mean masses were 8% off for the electrons of 12 semiconductors and 13% off for the holes of nine, which were mostly too light."}, "notes": ["A carrier's mass is the harmonic mean over directions.", "The distance to the next band is the least at one k-point, among the states within 0.1 eV of the edge.", "Real 4f levels, which are left out, can lie within the gap, and then take the place of a band edge.", "Coordinates of k are in the reciprocal axes of the conventional cell.", "The remaining notes are on the crystal's structure and ground state.", "Nd is calculated as trivalent, with its 4f electrons held in the core, so their moment and levels are left out. Its PAW file is pslibrary's, regenerated with an added f projector that was set by agreement with VASP.", "The gap in r²SCAN is usually too narrow, but the 4f levels that are left out, above all Pr's and Tb's, can really lie inside a wide gap, and make the real one narrower still."], "values": {"electron_mass_mₑ": 1.1, "electron_masses_by_direction_mₑ": {"along b": 0.67, "at 9° from a": 1.0, "at 9° from the normal to the ab plane": 5.0}, "electron_density_of_states_mass_mₑ": 1.6, "effective_density_of_conduction_states_at_300_K_per_cm3": 5e+19, "conduction_bottom_at": "zone-boundary point k = (0.5, 0, 0)", "distance_to_the_next_conduction_band_eV": 0.61, "hole_mass_mₑ": 1.0, "hole_masses_by_direction_mₑ": {"along b": 0.45, "at 2° from the normal to the ab plane": 2.8, "at 2° from a": 3.4}, "hole_density_of_states_mass_mₑ": 1.5, "effective_density_of_valence_states_at_300_K_per_cm3": 4.4e+19, "valence_top_at": "Γ", "distance_to_the_next_valence_band_eV": 0.07}, "structure": {"cell": {"a": 6.507, "b": 6.563, "c": 7.97, "beta": 105.7}, "sites": [["Na", "2e", 0.241, 0.25, 0.437], ["Nd", "2e", 0.2734, 0.25, 0.9448], ["Si", "2e", 0.7291, 0.25, 0.8037], ["S", "2e", 0.8997, 0.25, 0.0727], ["S", "2e", 0.9301, 0.25, 0.6392], ["S", "4f", 0.4863, 0.0002, 0.2417]], "relaxed_in": "r²SCAN", "starting_structure": "a calculated one from the Alexandria database"}, "ground_state": {"method": "r²SCAN", "program": "our DFT code", "energy_above_hull_meV_per_atom": 0, "magnetic_order_without_4f_moments": "none"}, "run_times": {"this_property": ["Our DFT code, r²SCAN single point with band energies, 6 runs (14 atoms, 30 k-points): from 11 s (bands at 146 k-points) to 35 s (bands at 320 k-points) on 16 vCPUs (Intel Xeon), summing to 1.9 min.", "BoltzTraP2, band interpolation and Boltzmann transport (14 atoms, 5 bands, 631 irreducible k-points): 31 s on 4 vCPUs (AMD EPYC).", "Together these used 32 vCPU-minutes."]}}